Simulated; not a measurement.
{"formula": "Sr2ZnSi2", "space_group": "C2/m", "property": "electric field gradients and quadrupole couplings", "method": {"name": "r²SCAN", "program": "dft", "known_error": "In our tests on 74 crystals, none a known magnet or with a U, 83 quadrupole couplings lay typically 10% from the measured ones, but small ones can be far off, and in four salts with nearly degenerate d orbitals Fe's Mössbauer splittings were mostly 1.6 to 3 times too large."}, "notes": ["The gradients are for atoms at rest. Vzz is the tensor's principal value of largest size. A coupling is the size of eQVzz/h, for the isotope's tabulated quadrupole moment Q (Stone, IAEA, INDC(NDS)-0833, 2021). A site's number counts its element's sites in the structure's order.", "The gradients are those of the magnetic state, whose order, uneven filling of the orbitals or slight distortion can give a site a gradient or an asymmetry that the structure's symmetry forbids. Where it makes a site's atoms differ, the largest is given. An NQR line leaves out the hyperfine field of that order, which would split it."], "caution": "Some of these results are doubtful; see the notes after them.", "structure": {"cell": {"a": 11.661, "b": 4.39, "c": 10.982, "beta": 115.15}, "sites": [["Sr", "4i", 0.108, 0, 0.4052], ["Sr", "4i", 0.2837, 0, 0.8483], ["Zn", "4i", 0.447, 0, 0.1859], ["Si", "4i", 0.0349, 0, 0.9131], ["Si", "4i", 0.402, 0, 0.3928]], "relaxed_in": "r²SCAN", "starting_structure": "a calculated one from the Alexandria database"}, "values": {"sites": {"Sr1": {"Vzz_1e21_V_per_m2": -4.33, "asymmetry": 0.2, "isotope": "87Sr", "quadrupole_coupling_size_MHz": 31.9, "highest_NQR_line_MHz": 5.31}, "Sr2": {"Vzz_1e21_V_per_m2": 1.91, "asymmetry": 0.46, "isotope": "87Sr", "quadrupole_coupling_size_MHz": 14.1, "highest_NQR_line_MHz": 2.31}, "Zn": {"Vzz_1e21_V_per_m2": 6.45, "asymmetry": 0.06, "Vzz_axis": "at 90° to its shortest bond (to Si)", "isotope": "67Zn", "quadrupole_coupling_size_MHz": 19.0, "highest_NQR_line_MHz": 5.71}, "Si1": {"Vzz_1e21_V_per_m2": -0.85, "asymmetry": 0.29}, "Si2": {"Vzz_1e21_V_per_m2": 3.0, "asymmetry": 0.17}}}, "ground_state": {"method": "r²SCAN", "program": "dft", "energy_above_hull_meV_per_atom": 70, "magnetic_order": "ferromagnetic"}, "notes_on_the_results": {"notes": ["At Sr1, Sr2, Si1 and Si2, a coarser mesh of k-points may change the gradient by up to a quarter, or by 0.04 × 10²¹ V/m² where it is small.", "The remaining notes are on the crystal's structure and ground state.", "DFT often gives a metal weak moments that the real one lacks, so this one's may not be real."]}, "run_times": {"this_property": ["r²SCAN single point with electric field gradients, 2 runs (10 atoms, spin-polarised): 77 s (864 k-points) and 2.1 min (1,680 k-points) on 16 vCPUs (AMD EPYC)."]}}